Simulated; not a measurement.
{"formula": "La4Bi2PN2", "space_group": "C2/m", "property": "orbital make-up of the electronic states", "method": {"name": "r²SCAN+rVV10, with Löwdin's projections of the states", "program": "our DFT code", "known_error": "In our tests on 61 crystals, our DFT code and VASP agreed within 0.05 eV on a centre and 1 point on a share nine times in ten, but another choice of orbitals often changes a share by 10 to 60% of itself, and typically moves a centre by 0.1 eV, or by 0.3 for an early metal's d and 0.7 for a metal's p."}, "notes": ["Our DFT code projects the states on free atoms' orbitals, made orthogonal by Löwdin's method, and our own script averages over energy, so counts and shares are approximate.", "A shell's centre is the mean energy of the middle 80% of its filled states, over all its element's atoms, and its marks are the means around their 10% and 90% points. Its count includes its share of the bonds, so a formally empty shell has one too.", "What a shell has below the lowest energy that is counted, as in the 2s bands of N, O and F, is left out, so its count can be short.", "Energies are from the Fermi level, and states are counted down to −12 eV, or −17 for Bi 6s. A shell may have gaps between its marks, so its centre is a mean and needn't be a level. Weight in a distant band can pull a mark far out, and the centre too.", "Densities of states are of both spins, and are converged to about 5%, except beside narrow peaks and in dips. Those at the Fermi level are averaged over about 0.1 eV, so beside a steep edge they take in its tail.", "The rest of the states lies in shells that aren't named, such as most elements' outer s, or in no orbital, as between the atoms. Most metals' empty p shells aren't projected on, so their neighbours' counts and shares take in part of that weight.", "The d shell of La is wide enough to take in part of the neighbours' states, so its weight in the filled states and at the Fermi level can be too high.", "The f shell of La is empty in the free atom, so its count is mixed in from other states, and its weight in the filled states and at the Fermi level depends much on the projection.", "These states are calculated without spin–orbit coupling, which would split Bi 6p."], "values": {"filled_shells": {"La 5d": {"electrons_per_atom": 1.8, "centre_eV": -2.35, "lower_mark_eV": -8.6, "upper_mark_eV": -0.9}, "La 4f": {"electrons_per_atom": 0.2, "centre_eV": -1.42, "lower_mark_eV": -5.1, "upper_mark_eV": -0.3}, "Bi 6s": {"electrons_per_atom": 1.7, "centre_eV": -10.24, "lower_mark_eV": -11.3, "upper_mark_eV": -8.7}, "Bi 6p": {"electrons_per_atom": 3.5, "centre_eV": -1.64, "lower_mark_eV": -2.9, "upper_mark_eV": -0.3}, "P 3p": {"electrons_per_atom": 3.8, "centre_eV": -1.46, "lower_mark_eV": -2.5, "upper_mark_eV": -0.6}, "N 2p": {"electrons_per_atom": 3.8, "centre_eV": -1.88, "lower_mark_eV": -2.6, "upper_mark_eV": -0.9}}, "states_at_the_fermi_level_per_eV_per_atom": 0.26, "mean_states_per_eV_per_atom_in_ranges_from_the_fermi_level": {"−1.5 to 0 eV": 0.74, "−0.3 to 0 eV": 0.54, "0 to 0.3 eV": 0.13, "0 to 1.5 eV": 0.23}, "shares_at_the_fermi_level_percent": {"Bi 6p": 59, "La 5d": 12, "P 3p": 10, "N 2p": 9, "La 4f": 7, "Bi 6s": 1, "the rest": 3}, "states_at_the_fermi_level_per_eV_per_atom_of_its_element": {"La 5d": 0.073, "La 4f": 0.04, "Bi 6s": 0.006, "Bi 6p": 0.69, "P 3p": 0.24, "N 2p": 0.1}}, "structure": {"cell": {"a": 15.838, "b": 4.214, "c": 8.941, "beta": 116.03}, "sites": [["La", "4i", 0.2175, 0, 0.1335], ["La", "4i", 0.4758, 0, 0.2039], ["Bi", "4i", 0.1026, 0, 0.549], ["P", "2a", 0, 0, 0], ["N", "4i", 0.3238, 0, 0.0163]], "relaxed_in": "r²SCAN+rVV10", "starting_structure": "a calculated one from the Alexandria database"}, "ground_state": {"method": "r²SCAN+rVV10", "program": "our DFT code", "energy_above_hull_meV_per_atom": 105, "magnetic_order": "none"}, "notes_on_the_results": {"notes": ["Within 1.5 eV of the Fermi level the density of states, per eV and atom and averaged over about 0.1 eV, is highest (1.26) at −1.40 eV. It stays above half of that from −2.88 to −0.73 eV, which reaches beyond those 1.5 eV. Within 1.5 eV of the Fermi level it is lowest (0.063) at +0.30 eV."]}, "run_times": {"this_property": ["Our DFT code, r²SCAN+rVV10 single point with density of states (9 atoms, 405 k-points, 2,048-point k-mesh for the density of states): 54 s on 16 vCPUs (AMD EPYC)."]}}